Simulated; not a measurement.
{"material": "amorphous C₅₂H₄₈ at 1.693 g/cm³", "family": "covalent amorphous films", "design": {"base": "C", "second": "H", "second_percent": 48, "third": null, "third_percent": 0, "fourth": null, "fourth_percent": 0, "packing": 74}, "nominal_atomic_percent": {"C": 52.0, "H": 48.0}, "method": "One cell of this glass, which learned potentials quenched from the melt and DFT then relaxed. One cell's values scatter about the glass's. Springs hindered gas molecules from forming while it was hot, and where there is Si they also hinder any O from bonding to C or H. The density is an input. So fast a quench leaves far more dangling bonds than a real film has, and the composition may really crystallise or unmix. VASP then calculated the cells in r²SCAN+rVV10 at one k-point, without spin. A learned potential proposes how the ions follow a strain or a field, and directions in which it slides are pinned. That can leave one cell's modulus a fifth too high. The moduli are Voigt's averages, an upper bound. Neighbours are counted within 0.4 Å of the sum of their covalent radii but not across four-membered rings, and their means are over the atoms other than hydrogen. The mean bond length averages each kind of bond's median, and leaves out bonds to hydrogen. The formation energy is from the elements' crystals and molecules, with no correction. The electrons' responses are plain r²SCAN's. The spectrum is of independent electrons on a finer mesh, with the empty bands raised by HSE06's shift. The index is at 633 nm, from ε∞ in a finite field, with that spectrum's dispersion.", "check_against_measurements": {"summary": "Against measurements on deposited films, at their measured densities, this method's mean error, and its root-mean-square error in a change, were: Young's modulus 15% high and 31% (9 cases, and 4 with no value); index 31% high and 76% (10 cases, and 7 with no value); dielectric constant κ 4% low and 23% (13 cases, and 1 with no value). Over amorphous materials of all sorts, they were 1% high and 2% for 50 bond lengths, and 1% high and 13% for 53 coordination numbers. The index did no better than predicting no change. No formation energy or thermal conductivity was compared.", "properties": {"Young's modulus": {"bar": "missed, with an error in a change of 31%, against a bar of 22% and 143% for predicting no change", "least_change_taken_as_resolved": "37%"}, "dielectric constant κ": {"bar": "missed, with an error in a change of 23%, against a bar of 15% and 40% for predicting no change", "least_change_taken_as_resolved": "27%"}, "mean bond length": {"bar": "missed, with an error in a change of 2.7% among films, against a bar of 2% and 22% for predicting no change", "least_change_taken_as_resolved": "4%"}, "mean coordination number": {"bar": "missed, with an error in a change of 13% (15% among films), against a bar of 10% and 69% for predicting no change", "least_change_taken_as_resolved": "17%"}}, "failed": {"refractive index": "an error in a change of 76%, against a bar of 3.5% and 18% for predicting no change"}}, "atoms_in_the_cell": {"C": 78, "H": 72}, "density_g_per_cm3": 1.693, "youngs_modulus_gpa": 67.888, "mean_coordination": 3.41, "mean_bond_length_angstrom": 1.478, "formation_energy_ev_per_atom": 0.098, "pressure_gpa": 7.053, "bulk_modulus_gpa": 71.66, "shear_modulus_gpa": 25.292, "hse06_gap_between_levels_at_gamma_ev": 1.437, "failures": ["It gave no response to a field. Its ε∞ was very uneven or far too large, as a level in the gap can make it, and is left out."], "structure_from_the_learned_potential": {"cubic_cell_side_angstrom": 9.967, "positions_angstrom": {"C": [[2.771, 8.966, 3.814], [5.159, 0.169, 5.557], [3.758, 2.712, 9.517], [9.853, 0.756, 6.703], [7.103, 7.348, 2.33], [5.717, 3.604, 4.588], [3.493, 0.466, 8.346], [7.486, 8.283, 3.315], [0.786, 0.335, 2.652], [6.676, 9.366, 3.842], [9.167, 6.178, 2.781], [5.957, 4.086, 5.868], [4.073, 6.492, 4.479], [1.725, 5.967, 3.98], [5.524, 4.717, 3.719], [9.847, 8.075, 6.587], [0.223, 5.39, 2.218], [7.758, 5.49, 7.561], [6.133, 4.389, 1.301], [0.745, 6.815, 4.598], [5.925, 5.545, 5.915], [2.248, 9.865, 2.647], [8.92, 9.353, 4.853], [7.552, 4.985, 1.419], [6.392, 3.358, 6.954], [2.5, 6.389, 0.579], [8.857, 0.293, 9.039], [6.132, 2.879, 1.422], [5.444, 5.938, 4.564], [5.781, 9.132, 4.854], [6.759, 0.861, 7.713], [3.085, 6.697, 8.031], [3.752, 8.327, 9.597], [3.514, 6.817, 9.513], [8.563, 4.143, 1.026], [0.937, 3.407, 0.859], [3.081, 0.913, 1.901], [9.132, 2.016, 6.271], [0.294, 1.521, 3.413], [0.606, 1.987, 5.98], [6.493, 7.636, 8.274], [4.208, 9.086, 0.701], [5.214, 8.72, 1.581], [9.494, 7.049, 3.862], [6.295, 1.971, 6.822], [3.716, 1.225, 9.483], [3.109, 0.985, 6.989], [7.648, 1.157, 8.91], [2.942, 5.526, 4.707], [6.838, 4.295, 8.044], [7.351, 5.941, 6.162], [0.027, 8.438, 0.359], [8.657, 8.16, 4.068], [2.834, 9.085, 5.301], [2.545, 8.086, 7.627], [2.629, 5.585, 1.65], [2.991, 2.482, 6.686], [5.442, 4.996, 2.424], [9.115, 2.083, 3.038], [3.341, 9.018, 8.477], [5.54, 2.242, 4.476], [1.012, 7.537, 5.775], [7.609, 6.658, 8.549], [8.874, 9.348, 0.045], [6.02, 7.619, 1.478], [0.093, 0.643, 8.211], [9.174, 5.022, 7.499], [9.887, 4.366, 1.326], [0.106, 5.214, 8.446], [1.555, 5.591, 2.657], [1.099, 2.047, 4.54], [9.544, 9.436, 6.026], [3.7, 0.23, 5.778], [7.894, 6.162, 2.158], [2.236, 8.215, 6.159], [5.742, 1.49, 5.616], [3.718, 0.492, 0.767], [1.528, 2.886, 6.793]], "H": [[8.574, 0.294, 4.403], [7.528, 6.26, 9.558], [5.141, 6.012, 2.252], [1.001, 8.896, 0.186], [6.836, 2.561, 2.18], [7.322, 3.827, 8.886], [7.984, 9.24, 0.658], [5.134, 1.765, 3.595], [3.632, 3.12, 7.276], [7.981, 2.192, 8.889], [8.821, 2.648, 7.085], [3.509, 0.964, 4.976], [6.463, 8.395, 9.049], [4.425, 6.236, 9.669], [1.223, 2.926, 7.833], [8.581, 1.668, 2.193], [0.213, 9.432, 2.97], [1.571, 3.838, 0.097], [1.245, 3.123, 4.358], [0.497, 0.488, 1.613], [6.865, 0.418, 3.532], [2.079, 0.643, 6.914], [4.669, 3.083, 9.043], [5.658, 4.686, 0.363], [5.865, 6.943, 0.657], [5.461, 8.127, 5.025], [7.065, 1.017, 9.814], [2.091, 1.611, 4.476], [8.421, 1.957, 5.466], [5.441, 9.447, 2.347], [1.582, 3.142, 1.69], [3.326, 2.66, 5.667], [1.413, 3.902, 6.407], [9.839, 5.739, 9.353], [1.554, 6.891, 0.489], [3.743, 3.085, 0.565], [7.451, 7.012, 6.028], [3.956, 6.479, 7.421], [8.695, 2.944, 3.541], [3.814, 8.828, 3.523], [3.218, 4.539, 4.336], [5.521, 7.17, 8.251], [0.42, 1.615, 8.579], [2.287, 8.025, 3.597], [8.528, 7.223, 8.538], [2.929, 3.175, 8.997], [6.363, 2.39, 0.491], [9.941, 7.546, 9.703], [2.362, 5.917, 7.845], [8.981, 7.452, 6.448], [3.965, 6.92, 3.491], [2.717, 5.43, 5.769], [2.807, 1.954, 1.994], [6.125, 6.67, 4.143], [1.1, 4.821, 8.363], [5.151, 2.54, 1.73], [3.553, 5.064, 1.864], [9.451, 4.508, 6.588], [7.274, 0.16, 7.053], [0.091, 8.1, 7.645], [0.911, 9.933, 8.44], [2.225, 9.057, 1.908], [9.959, 8.094, 1.388], [6.622, 8.154, 7.327], [1.578, 8.11, 8.137], [3.973, 7.297, 5.183], [5.928, 4.764, 8.44], [5.883, 0.306, 8.05], [8.327, 3.232, 0.502], [7.97, 5.471, 5.394], [5.297, 5.914, 6.719], [0.477, 2.502, 0.472]]}}, "structure_relaxed_by_dft": {"cubic_cell_side_angstrom": 9.967, "positions_angstrom": {"C": [[2.394, 8.95, 3.836], [5.02, 0.115, 5.369], [3.75, 2.751, 9.522], [9.915, 0.789, 6.692], [7.114, 7.352, 2.408], [5.766, 3.551, 4.544], [3.542, 0.478, 8.356], [7.565, 8.327, 3.377], [0.827, 0.575, 2.483], [6.785, 9.228, 4.067], [9.167, 6.148, 2.817], [5.965, 4.008, 5.843], [4.085, 6.452, 4.521], [1.737, 5.891, 4.065], [5.549, 4.692, 3.697], [9.817, 8.102, 6.618], [0.235, 5.388, 2.256], [7.758, 5.409, 7.563], [6.141, 4.402, 1.269], [0.732, 6.708, 4.701], [5.932, 5.471, 5.92], [2.234, 9.942, 2.64], [9.241, 9.393, 4.744], [7.557, 4.989, 1.43], [6.384, 3.251, 6.919], [2.543, 6.448, 0.715], [8.845, 0.26, 9.006], [6.163, 2.887, 1.354], [5.457, 5.903, 4.575], [5.449, 9.175, 4.461], [6.741, 0.733, 7.632], [3.06, 6.683, 8.127], [3.804, 8.342, 9.627], [3.528, 6.837, 9.602], [8.582, 4.164, 1.023], [0.965, 3.454, 0.817], [3.218, 0.947, 1.985], [9.152, 2.019, 6.255], [0.306, 1.69, 3.348], [0.637, 2.045, 5.973], [6.447, 7.517, 8.295], [4.294, 9.144, 0.723], [5.331, 8.852, 1.565], [9.53, 7.024, 3.9], [6.27, 1.858, 6.759], [3.746, 1.253, 9.489], [3.12, 0.988, 6.998], [7.584, 1.05, 8.864], [2.97, 5.482, 4.795], [6.828, 4.198, 8.022], [7.36, 5.873, 6.167], [0.065, 8.437, 0.35], [8.862, 8.226, 4.003], [2.701, 9.069, 5.315], [2.552, 8.071, 7.681], [2.645, 5.543, 1.709], [3.027, 2.495, 6.692], [5.422, 4.976, 2.403], [9.087, 2.211, 3.035], [3.393, 9.01, 8.508], [5.605, 2.185, 4.401], [0.976, 7.443, 5.866], [7.598, 6.575, 8.555], [8.884, 9.3, 0.002], [6.078, 7.665, 1.553], [0.092, 0.685, 8.216], [9.178, 4.958, 7.523], [9.909, 4.389, 1.328], [0.113, 5.193, 8.46], [1.575, 5.558, 2.735], [1.1, 2.18, 4.507], [9.667, 9.465, 6.006], [3.578, 0.238, 5.719], [7.892, 6.14, 2.219], [2.222, 8.166, 6.212], [5.727, 1.397, 5.538], [3.779, 0.549, 0.793], [1.567, 2.926, 6.798]], "H": [[9.003, 0.35, 4.247], [7.537, 6.179, 9.57], [5.104, 5.991, 2.236], [1.029, 8.921, 0.172], [6.839, 2.56, 2.137], [7.285, 3.739, 8.887], [7.977, 9.142, 0.582], [5.253, 1.722, 3.486], [3.668, 3.126, 7.293], [7.856, 2.104, 8.867], [8.78, 2.626, 7.064], [3.319, 0.978, 4.952], [6.443, 8.314, 9.036], [4.432, 6.236, 9.751], [1.261, 2.931, 7.842], [8.541, 1.795, 2.195], [0.136, 9.703, 2.583], [1.618, 3.94, 0.103], [1.183, 3.27, 4.389], [0.729, 0.886, 1.439], [7.322, 9.965, 4.641], [2.079, 0.675, 6.988], [4.674, 3.138, 9.086], [5.68, 4.719, 0.327], [5.875, 6.965, 0.756], [4.804, 8.418, 4.075], [6.982, 0.858, 9.753], [2.116, 1.806, 4.401], [8.475, 1.931, 5.414], [5.636, 9.657, 2.222], [1.596, 3.097, 1.63], [3.38, 2.678, 5.678], [1.46, 3.956, 6.442], [9.856, 5.744, 9.36], [1.652, 7.054, 0.735], [3.696, 3.113, 0.577], [7.453, 6.949, 6.038], [3.916, 6.411, 7.511], [8.628, 3.03, 3.578], [3.136, 8.264, 3.434], [3.251, 4.48, 4.46], [5.492, 7.014, 8.355], [0.339, 1.682, 8.589], [1.474, 8.385, 3.747], [8.509, 7.162, 8.527], [2.921, 3.198, 8.986], [6.448, 2.425, 0.42], [0.048, 7.513, 9.734], [2.303, 5.922, 7.986], [8.9, 7.551, 6.469], [3.949, 6.827, 3.505], [2.766, 5.422, 5.866], [3.042, 2.006, 2.173], [6.133, 6.667, 4.198], [1.108, 4.799, 8.377], [5.176, 2.518, 1.608], [3.508, 4.894, 1.814], [9.467, 4.417, 6.629], [7.308, 0.055, 6.982], [0.029, 8.129, 7.688], [0.941, 0.056, 8.486], [2.189, 9.156, 1.88], [0.025, 8.13, 1.396], [6.497, 7.993, 7.314], [1.581, 8.154, 8.18], [4.001, 7.278, 5.21], [5.908, 4.679, 8.385], [5.866, 0.149, 7.935], [8.356, 3.26, 0.475], [7.984, 5.411, 5.392], [5.304, 5.833, 6.734], [0.495, 2.591, 0.344]]}}, "run_times": ["melt and quenches on learned NEPs in LAMMPS, and an anneal on PET-MAD-S 1.6, 6 runs (150 atoms): 6,909 to 7,986 s each on 4 vCPUs (AMD EPYC).", "r²SCAN+rVV10 relaxation in VASP, 6 runs (150 atoms): 545 to 1,759 s each on 16 vCPUs (AMD EPYC).", "r²SCAN response to a field in VASP, 3 runs (150 atoms): 1,050 to 2,189 s each on 16 vCPUs (AMD EPYC).", "r²SCAN+rVV10 force constants in VASP, 3 runs (150 atoms): 445 to 727 s each on 16 vCPUs (AMD EPYC).", "r²SCAN+rVV10 elastic constants in VASP, 5 runs (150 atoms): 814 to 1,321 s each on 16 vCPUs (AMD EPYC).", "HSE06 levels in VASP, 4 runs (150 atoms): 79 to 1,279 s each on 16 vCPUs (AMD EPYC).", "r²SCAN optical spectrum in VASP, 4 runs (150 atoms): 282 to 587 s each on 16 vCPUs (AMD EPYC, Intel Xeon).", "r²SCAN response to a field in VASP, with no result: 61 s on 16 vCPUs (AMD EPYC).", "r²SCAN+rVV10 elastic constants in VASP, with no result: 1,764 s on 16 vCPUs (AMD EPYC)."]}